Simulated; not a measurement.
{"formula": "Sr2CuRh3O8", "space_group": "Cm", "property": "relaxed structure and formation energy", "method": {"name": "r²SCAN", "program": "dft", "known_error": "On oxides and halides in our tests, it missed measured formation enthalpies by 0.07 eV per atom and volumes by 1% on average. Its competing phases and elements may have used any of our builds. Put on one zero, their energies agreed within 0.13 meV per atom in nine of ten, but about one magnetic run in fifty ended in another state."}, "notes": ["A learned potential took the relaxation's first steps, and DFT finished it. No distortion of lower symmetry was looked for, except any that an order of spins or orbitals brings, so the crystal may be unstable against one.", "The hull is built from a list of measured and predicted phases of these elements, in the same method. Most of those were relaxed by a learned potential and then loosely by DFT, which in a few left the potential's cell as it was.", "In our tests the cohesive energies of 22 transition metals missed by 0.4 eV per atom on average, and a compound carries its elements' errors in proportion.", "A label such as Sr1 counts that element's sites, in the structure's order.", "The formation energy is relative to fcc Sr (ferromagnetic in r²SCAN, unlike the real metal; the moments lower that metal by about 8 meV per Sr atom), fcc Cu, fcc Rh and O₂ molecules.", "Our list of phases has no other structure of this formula, so none was compared.", "r²SCAN binds monovalent Cu in oxides too weakly against divalent Cu and the metal, by about 0.1 eV for each Cu atom in our test against measurement. So it makes Cu₂O unstable against CuO and Cu, though the real one is stable.", "Its gap is called direct or indirect in the zone of the magnetic cell, which is twice as large as the crystal's primitive cell and folds its bands.", "The calculation leaves out spin–orbit coupling, which is strong on Rh, and can change or remove the moments, and with them the order and any gap.", "r²SCAN can choose the wrong magnetic order, or give one to a crystal that really has none."], "caution": "Some of these results are doubtful; see the notes after them.", "structure": {"cell": {"a": 10.519, "b": 6.346, "c": 7.015, "beta": 125.57}, "sites": [["Sr", "2a", 0, 0, 0], ["Sr", "2a", 0.3608, 0, 0.0935], ["Cu", "2a", 0.5502, 0, 0.6784], ["Rh", "2a", 0.0061, 0, 0.4978], ["Rh", "4b", 0.2561, 0.2515, 0.5023], ["O", "2a", 0.2455, 0, 0.6798], ["O", "2a", 0.2768, 0, 0.3408], ["O", "2a", 0.7313, 0, 0.6678], ["O", "2a", 0.7679, 0, 0.3256], ["O", "4b", 0.0244, 0.2163, 0.3096], ["O", "4b", 0.4998, 0.2809, 0.7022]], "relaxed_in": "r²SCAN", "before_relaxation": {"source": "a calculated one from the Alexandria database", "space_group": "R3m", "cell": {"a": 6.326, "c": 17.275}, "sites": [["Sr", "3a", 0, 0, 0], ["Sr", "3a", 0, 0, 0.3711], ["Cu", "3a", 0, 0, 0.5688], ["Rh", "9b", 0.1667, 0.8333, 0.8351], ["O", "3a", 0, 0, 0.2284], ["O", "3a", 0, 0, 0.7773], ["O", "9b", 0.1494, 0.8506, 0.1071], ["O", "9b", 0.177, 0.823, 0.5638]]}}, "values": {"formation_energy_eV_per_atom": -1.496, "energy_above_hull_meV_per_atom": 82, "cohesive_energy_eV_per_atom": 4.82, "band_gap_eV": 0.26, "gap_is_direct": false, "least_direct_gap_eV": 0.3, "density_g_per_cm3": 5.89, "volume_Å3_per_atom": 13.6, "magnetic_order": "antiferromagnetic", "kind_of_order_is_decided_in_this_method": true, "net_moment_μB_per_formula_unit": 0.0, "dimensions_of_bonding": 3, "is_polar": true, "nearest_neighbours_Å": {"Cu–O": 1.89, "Rh–O": 1.99, "Sr–O": 2.34}, "neighbours": {"Sr1": "6 O at 2.40 to 2.51 Å", "Sr2": "4 O (2 at 2.34, 1 at 2.36 and 1 at 2.41 Å) [SrO₄, with angles of 88, 101, 117 and 138°]", "Cu": "4 O (2 at 1.89, 1 at 1.95 and 1 at 2.44 Å) [CuO₄, with angles of 82, 109, 126 and 140°]", "Rh1": "6 O at 1.99 to 2.06 Å [RhO₆ octahedron, angles 82 to 100°]", "Rh2": "6 O at 2.00 to 2.09 Å [RhO₆ octahedron, angles 78 to 102°]", "O1": "3 Rh (1 at 2.06 and 2 at 2.07 Å) and 1 Sr at 2.41 Å", "O2": "2 Rh at 2.04 Å (103° apart), 2 Sr at 2.36 and 2.47 Å and 1 Cu at 2.44 Å", "O3 and O6": "1 Cu at 1.89 to 1.95 Å, 2 Rh at 2.03 to 2.09 Å and 1 Sr at 2.40 to 2.51 Å", "O4": "3 Rh at 2.05 Å", "O5": "2 Rh at 1.99 and 2.00 Å (100° apart) and 2 Sr at 2.34 and 2.45 Å"}, "shortest_distances_of_other_pairs_Å": {"Cu–Rh": 3.03, "Rh–Rh": 3.06, "Sr–Rh": 3.29, "Sr–Cu": 3.36, "Sr–Sr": 3.46}, "lowest_mixture_of_other_formulas": [{"formula": "SrRh2O4", "space_group": "Pnma", "share_of_atoms": 0.425, "formation_energy_eV_per_atom": -1.602, "structure_is_by_analogy": true}, {"formula": "Sr4CuRh2O9", "space_group": "C2", "share_of_atoms": 0.286, "formation_energy_eV_per_atom": -2.055, "structure_is_by_analogy": true}, {"formula": "Sr3Rh16O32", "space_group": "P-1", "share_of_atoms": 0.182, "formation_energy_eV_per_atom": -1.254, "structure_is_from": "the Materials Project"}, {"formula": "CuO", "space_group": "C2/c", "share_of_atoms": 0.107, "formation_energy_eV_per_atom": -0.771, "structure_is_from": "the Materials Project"}], "energy_above_that_mixture_meV_per_atom": 82}, "notes_on_the_results": {"notes": ["The crystal's relaxation began in space group R3m with 14 atoms in the primitive cell, and didn't keep that symmetry.", "Through its 6 O, Sr1 shares edges with 6 Rh, and corners with 3 Sr (Sr–O–Sr 91 to 101°) and 4 Cu. Through its 4 O, Sr2 shares corners with 3 Sr (Sr–O–Sr 91 to 101°), 1 Cu and 9 Rh. Through its 4 O, Cu shares edges with 2 Rh, and corners with 5 Sr and 4 Rh. Through its 6 O, Rh1 shares edges with 2 Sr and 4 Rh, and corners with 3 Sr and 2 Cu. Through its 6 O, Rh2 shares edges with 2 Sr, 1 Cu and 4 Rh, and corners with 3 Sr and 1 Cu.", "Without a U, the gap in r²SCAN of a compound with moments on an open d shell can be several times too narrow."]}, "run_times": {"relaxation_and_ground_state": ["The learned potential PET-MAD, first guess at the structure, which DFT may not use (14 atoms): 14 s on 4 vCPUs (Intel Xeon).", "r²SCAN single point, 10 runs (14 atoms): from 10 s (162 k-points, light settings) to 39 s (4×4×4 k-mesh, spin-polarised) on 4 vCPUs (AMD EPYC), summing to 3.8 min.", "r²SCAN single point, 12 runs: from 12 s (28 atoms, 100 k-points, light settings) to 48 s (28 atoms, 100 k-points, spin-polarised, light settings) on 16 vCPUs (AMD EPYC), summing to 5.0 min.", "r²SCAN relaxation, 8 runs: from 12 s (14 atoms, 6×6×6 k-mesh, 5 steps) to 2.7 min (28 atoms, 98 k-points, spin-polarised, 12 steps) on 16 vCPUs (AMD EPYC), summing to 8.5 min.", "r²SCAN single point with band energies, 2 runs (28 atoms, 108 k-points, spin-polarised): 51 s (bands at 27 k-points) and 60 s (bands at 106 k-points) on 16 vCPUs (AMD EPYC).", "Together these used 4.4 vCPU-hours."]}}